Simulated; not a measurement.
{"formula": "RbNaHg2Sb2", "space_group": "P-3m1", "property": "relaxed structure and formation energy", "method": {"name": "r²SCAN+rVV10", "program": "our DFT code"}, "notes": ["A learned potential took the relaxation's first steps, and DFT finished it. No distortion of lower symmetry was looked for, except any that an order of spins or orbitals brings, so the crystal may be unstable against one.", "The values with spin–orbit coupling rest on a further run, with no atom moved. All the others leave it out. In our tests on six compounds, our DFT code and VASP differed by 0.01 eV per atom on average in the coupling's effect on the formation energy.", "The hull is built from a list of measured and predicted phases of these elements, in the same method. Most of those were relaxed by a learned potential and then loosely by DFT, which in a few left the potential's cell as it was.", "Our list of phases has no other structure of this formula, so none was compared."], "caution": "Some of these results are doubtful; see the notes after them.", "structure": {"cell": {"a": 4.797, "c": 9.387}, "sites": [["Rb", "1a", 0, 0, 0], ["Na", "1b", 0, 0, 0.5], ["Hg", "2d", "1/3", "2/3", 0.3194], ["Sb", "2d", "1/3", "2/3", 0.7293]], "relaxed_in": "r²SCAN+rVV10", "before_relaxation": {"source": "a calculated one from the Alexandria database", "space_group": "P-3m1", "cell": {"a": 4.874, "c": 9.759}, "sites": [["Rb", "1a", 0, 0, 0], ["Na", "1b", 0, 0, 0.5], ["Hg", "2d", "1/3", "2/3", 0.3189], ["Sb", "2d", "1/3", "2/3", 0.7283]]}}, "values": {"formation_energy_eV_per_atom": -0.39, "energy_above_hull_meV_per_atom": 9, "cohesive_energy_eV_per_atom": 1.9, "band_gap_eV": 0.0, "states_at_fermi_level_per_eV_per_atom": 0.05, "unenhanced_sommerfeld_coefficient_mJ_per_K2_per_mol_of_atoms": 0.11, "density_g_per_cm3": 6.68, "volume_Å3_per_atom": 31.18, "magnetic_order": "none", "formation_energy_with_spin_orbit_eV_per_atom": -0.415, "band_gap_with_spin_orbit_eV": 0.0, "states_at_fermi_level_with_spin_orbit_per_eV_per_atom": 0.05, "dimensions_of_bonding": 3, "is_polar": false, "nearest_neighbours_Å": {"Hg–Sb": 2.81, "Na–Hg": 3.25, "Rb–Sb": 3.76}, "neighbours": {"Rb": "6 Sb at 3.76 Å and 6 Hg at 4.08 Å", "Na": "6 Hg at 3.25 Å and 6 Sb at 3.51 Å", "Hg": "3 Sb at 2.81 Å, 3 Na at 3.25 Å and 3 Rb at 4.08 Å [1 more Sb at 3.85 Å]", "Sb": "3 Hg at 2.81 Å, 3 Na at 3.51 Å and 3 Rb at 3.76 Å"}, "lowest_mixture_of_other_formulas": [{"formula": "NaHgSb", "space_group": "P6_3mc", "share_of_atoms": 0.5, "formation_energy_eV_per_atom": -0.343, "structure_is_from": "OQMD"}, {"formula": "RbHgSb", "space_group": "P6_3/mmc", "share_of_atoms": 0.5, "formation_energy_eV_per_atom": -0.456, "structure_is_by_analogy": true}], "energy_above_that_mixture_meV_per_atom": 9}, "notes_on_the_results": {"notes": ["The states at the Fermi level are averaged over about 0.1 eV. Its bands overlap so little that this average may be what gives it most of them, so they and the Sommerfeld coefficient are only rough.", "The formation energy is relative to bcc Rb, bcc Na, solid Hg and rhombohedral Sb.", "No lower state came from starting with parallel spins.", "It has no gap, as the valence and conduction bands overlap, by at least 0.10 eV.", "With spin–orbit coupling it has no gap, as the valence and conduction bands overlap by at least 0.08 eV. Without it there is none, as they overlap by at least 0.10 eV. The two overlaps come from different k-points, so a change in them needn't all be the coupling's.", "Its bands, in r²SCAN+rVV10, touch or overlap only slightly, and that functional can close a real gap."], "on_the_method": {"known_error": "On compounds with a large volume per atom in our tests, it missed measured formation enthalpies by 0.06 eV per atom and volumes by 1.7% on average. Its competing phases and elements may have used any of our builds. Put on one zero, their energies agreed within 0.13 meV per atom in nine of ten, but about one magnetic run in fifty ended in another state."}}, "run_times": {"relaxation_and_ground_state": ["The learned potential PET-MAD, first guess at the structure, which DFT may not use (6 atoms): 11 s on 4 vCPUs (AMD EPYC).", "Our DFT code, r²SCAN+rVV10 single point, 5 runs (6 atoms): from 7 s (243 k-points, spin-polarised, light settings) to 20 s (576 k-points) on 4 vCPUs (Intel Xeon), summing to 67 s.", "Our DFT code, r²SCAN+rVV10 relaxation (6 atoms, 108 k-points, 6 steps): 15 s on 4 vCPUs (Intel Xeon).", "Our DFT code, r²SCAN+rVV10 relaxation (6 atoms, 243 k-points, 5 steps): 9 s on 16 vCPUs (Intel Xeon).", "Our DFT code, r²SCAN+rVV10 single point with band energies, 2 runs (6 atoms, 288 k-points): 7 s (bands at 450 k-points) and 20 s (bands at 153 k-points) on 16 vCPUs.", "Our DFT code, r²SCAN+rVV10 single point with band energies, 2 runs (6 atoms, 288 k-points): 12 s (bands at 14 k-points) and 15 s (bands at 26 k-points) on 4 vCPUs (Intel Xeon).", "Our DFT code, r²SCAN+rVV10 single point with density of states (6 atoms, 108 k-points, 864-point k-mesh for the density of states): 20 s on 4 vCPUs (Intel Xeon).", "Our DFT code, r²SCAN+rVV10+SOC single point with density of states (6 atoms, 108 k-points, 864-point k-mesh for the density of states): 8 s on 16 vCPUs (AMD EPYC).", "Our DFT code, r²SCAN+rVV10+SOC single point with band energies (6 atoms, 108 k-points, bands at 11 k-points): 4 s on 16 vCPUs (AMD EPYC).", "Together these used 22 vCPU-minutes."]}}